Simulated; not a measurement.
{"material": "amorphous Hf₀.₈Nb₀.₂O₂.₁ on GaN", "family": "amorphous insulators on GaN and silicon carbide", "design": {"channel": "GaN", "host": "Hf", "guest": "Nb", "share": 0.2, "nitrogen": 0}, "what": "band alignment of amorphous Hf₀.₈Nb₀.₂O₂.₁ on GaN(0001)", "method": "The line-up is the mean of 10 stacks in r²SCAN, and the insulator's edges are the median of 6 vibrating cells in dielectric-dependent PBE0. All were quenched with the learned potential PET-MAD. The channel's edges are HSE06's, with spin–orbit coupling. The code is our DFT code, but for the channel's lattice and spin–orbit shift and the permittivity, which are VASP's. The interfaces are abrupt, with no interlayer. A stack has a gap if r²SCAN gives it over 0.3 eV at its one k-point. The others are averaged in, and the barriers are unsound if they are the majority. The optical permittivity is from r²SCAN in VASP.", "check_against_measurements": {"summary": "Barriers for holes were compared with 18 photoemission values from three groups, mostly of simple oxides on GaN. A change of insulator within one group's values was 0.63 eV off, against 1.03 eV for predicting no change, but among the metal oxides alone it was hardly better than predicting no change. Barriers for electrons failed the same check (1.6 eV off, no better than no change), and oxynitrides, the interface's own dipole and the other properties are unchecked.", "properties": {"barrier for holes": {"bar": "missed, with an error in a change of 0.63 eV, where 0.5 was allowed and predicting no change gives 1.03", "least_change_taken_as_resolved": "0.65 eV"}}, "failed": {"barrier for electrons": "an error in a change of 1.63 eV, against a bar of 0.50 and 1.60 for predicting no change"}}, "known_limit": "Against 12 measured cases on GaN and SiC, ten of this method's conduction edges were within about 0.8 eV, as often high as low. MgO's was about 3 eV too low, and that of an oxide of Al and Ti 1.5 eV too high. So a change in the barrier for electrons between insulators was no better than predicting none.", "caveats": ["By our own rule, a cell is partly crystallised if its cations' strongest Bragg peak is over half a perfect crystal's. Glassy ones have 0.15 to 0.4 of it, and some lie between.", "The hybrid's gaps of these glasses can miss those of real films by about 2 eV either way. Silica's is 9.9 eV against a measured 8.9 (Afanas'ev and Stesmans, 2000), and MgO's barriers on GaN are 2.3 eV for holes and 0.1 for electrons, against a measured 1.2 and 2.8 (Supardan and colleagues, 2019)."], "against_photoemission": "This very pair wasn't compared. In the check's HfO₂ on GaN, the barrier for holes is 0.31 eV above the median of 2 series of measurements (whose values span 1.3 eV). This design may miss by another amount.", "percent_of_stacks_with_a_gap": 100.0, "channel_gap_ev": 3.154, "values": {"electron_barrier_ev": 1.456, "hole_barrier_ev": 0.941, "insulator_gap_ev": 5.551, "density_g_cm3": 7.514, "optical_permittivity": 4.025}, "standard_errors_of_sampling": {"electron_barrier_ev": 0.113, "hole_barrier_ev": 0.081, "insulator_gap_ev": 0.126, "density_g_cm3": 0.112, "optical_permittivity": 0.075}, "partly_crystallised_but_counted_with_the_rest": {"stacks": "0 of 10", "cells_of_the_glass": "0 of 6"}, "definitions": "The barrier for holes is the channel's valence edge less the insulator's, and that for electrons is the insulator's conduction edge less the channel's. By our own rule, the glass's valence edge passes over one filled level for every 20 anions, which in oxides usually puts it 0.2 to 0.7 eV under the highest, and with nitrogen can put it further. Its conduction edge passes over up to as many empty levels that are spread over fewer than ten atoms.", "run_times": ["r²SCAN and HSE06 on the channel's crystal in our DFT code (4 atoms): 11 s on 16 vCPUs (Intel Xeon).", "melt, quench and vibrations of the glass with PET-MAD, 6 runs (93 atoms): 2,270 to 2,633 s each on 4 vCPUs (AMD EPYC).", "r²SCAN relaxation of the glass in our DFT code, 6 runs (93 atoms): 191 to 855 s each on 16 vCPUs (AMD EPYC, Intel Xeon).", "levels of the glass in our DFT code, once with HSE06 and twice with dielectric-dependent PBE0, 6 runs (93 atoms): 351 to 581 s each on 16 vCPUs (AMD EPYC).", "melt and quench of the insulator on the channel with PET-MAD, 10 runs (270 atoms): 647 to 4,005 s each on 16 vCPUs (AMD EPYC, Intel Xeon).", "r²SCAN relaxation of the stack in our DFT code, 10 runs (360 atoms): 388 to 1,574 s each on 16 vCPUs (AMD EPYC, Intel Xeon)."]}